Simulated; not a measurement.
{"formula": "BaPbO3", "space_group": "I4/mcm", "property": "electric field gradients and quadrupole couplings", "method": {"name": "r²SCAN", "program": "dft", "known_error": "In our tests on 74 crystals, 83 quadrupole couplings of various elements lay typically 10% from the measured ones, and within 25% four times in five, though small ones can be far off."}, "notes": ["The gradients are for atoms at rest. Vzz is the tensor's principal value of largest size. A coupling is the size of eQVzz/h, for the isotope's tabulated quadrupole moment Q (Stone, IAEA, INDC(NDS)-0833, 2021). A site's number counts its element's sites in the structure's order.", "Spin–orbit coupling is left out, which can move the gradients at and beside Pb. In our tests it moved some heavy elements' by next to nothing, and Bi's in Bi₂Se₃ by over half.", "We haven't compared a gradient at Pb with measurement, so the known error doesn't cover it."], "caution": "The crystal's structure or ground state is in some doubt; see the notes after the results.", "structure": {"cell": {"a": 6.017, "c": 8.707}, "sites": [["Ba", "4b", 0, 0.5, 0.25], ["Pb", "4c", 0, 0, 0], ["O", "4a", 0, 0, 0.25], ["O", "8h", 0.2022, 0.7022, 0]], "relaxed_in": "r²SCAN", "starting_structure": "a calculated one from the Materials Project"}, "values": {"sites": {"Ba": {"Vzz_1e21_V_per_m2": -8.03, "asymmetry": 0.0, "isotope": "137Ba", "quadrupole_coupling_size_MHz": 45.8, "highest_NQR_line_MHz": 22.9}, "Pb": {"Vzz_1e21_V_per_m2": 1.87, "asymmetry": 0.0}, "O1": {"Vzz_1e21_V_per_m2": 13.0, "asymmetry": 0.0, "Vzz_axis": "along c (towards a neighbouring Pb)", "isotope": "17O", "quadrupole_coupling_size_MHz": 8.06, "highest_NQR_line_MHz": 2.42}, "O2": {"Vzz_1e21_V_per_m2": 12.5, "asymmetry": 0.13, "Vzz_axis": "at right angles to c (towards a neighbouring Pb)", "isotope": "17O", "quadrupole_coupling_size_MHz": 7.73, "highest_NQR_line_MHz": 2.31}}}, "ground_state": {"method": "r²SCAN", "program": "dft", "energy_above_hull_meV_per_atom": 0, "magnetic_order": "none"}, "notes_on_the_results": {"notes": ["By Löwdin's projections, O1's p orbital along the axis of Vzz holds 1.44 electrons, and the two across it 1.78 each on average; O2's p orbital along the axis of Vzz holds 1.45 electrons, and the two across it 1.77 each on average. These counts move charge from anions to cations, so they compare only between sites with like neighbours, and to about 0.03 electron. In our tests such counts followed large changes of a gradient, but not always those of about 10%.", "The remaining notes are on the crystal's structure and ground state.", "In r²SCAN, a gap as narrow as this crystal's is often half the real one, or less."]}, "run_times": {"this_property": ["r²SCAN single point with electric field gradients (10 atoms, 6×6×6 k-mesh): 9 s on 4 vCPUs (AMD EPYC).", "r²SCAN single point (10 atoms, 6×6×6 k-mesh): 9 s on 4 vCPUs (AMD EPYC).", "Together these used 72 vCPU-seconds."]}}